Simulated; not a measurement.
{"formula": "Hf3Fe4P4", "space_group": "Immm", "property": "plasma frequency and Fermi velocity", "method": {"name": "r²SCAN", "program": "The DFT code and BoltzTraP2 26.3.1", "known_error": "In our tests on 28 metals, its plasma frequencies missed the measured ones by 13% in the median and were mostly too high, most of all in the magnets Fe and FeSn, at 1.7 and 2.6 times the measured."}, "notes": ["BoltzTraP2 interpolated the bands from 1547 irreducible k-points. The sums over the Fermi surface are at 300 K, without spin–orbit coupling. The plasma frequency is Drude's, unscreened. All electrons are taken to have one mean free path λ, which isn't calculated. Correlations that make electrons heavier are left out.", "These are the figures of the magnetic order that is given, and can change much with that order.", "The remaining notes are on the crystal's structure and ground state.", "r²SCAN puts the magnetic metals Cr, Fe and Co too low in energy beside many of their compounds, so one that has been made can seem unstable, most of all where that element is among its competing phases.", "r²SCAN can give a metal moments that are too large, or that the real one lacks, and can choose the wrong order."], "caution": "The crystal's structure or ground state is in some doubt; see the notes after the results.", "values": {"plasma_frequency_eV": 2.4, "rms_fermi_velocity_1e5_m_per_s": 2.26, "resistivity_times_mean_free_path_1e-16_ohm_m2": 22.8, "lowest_plasma_frequency_eV": 2.18, "highest_plasma_frequency_eV": 2.69, "resistivity_times_mean_free_path_along_best_axis_1e-16_ohm_m2": 19.8, "resistivity_times_mean_free_path_along_worst_axis_1e-16_ohm_m2": 27.0, "spin_polarisation_of_current_percent": 4}, "structure": {"cell": {"a": 3.502, "b": 6.996, "c": 12.439}, "sites": [["Hf", "2a", 0, 0, 0], ["Hf", "4j", 0.5, 0, 0.3812], ["Fe", "8l", 0, 0.3032, 0.3234], ["P", "4h", 0, 0.2127, 0.5], ["P", "4i", 0, 0, 0.2223]], "relaxed_in": "r²SCAN", "starting_structure": "a calculated one from the Alexandria database"}, "ground_state": {"method": "r²SCAN", "program": "dft", "energy_above_hull_meV_per_atom": 72, "magnetic_order": "ferromagnetic", "kind_of_order_is_decided_in_this_method": false}, "notes_on_the_results": {"notes": ["The plasma frequency is 2.69 eV along b, 2.28 along a and 2.18 along c, with a root mean square of 2.40.", "The resistivity times λ is 19.8 × 10⁻¹⁶ Ω m² along b, 22.6 along a and 27.0 along c, with a harmonic mean of 22.8.", "The mean plasma frequency is 1.73 eV for the majority spin and 1.66 eV for the minority spin, which add in squares. In these sums the two spins have 0.10 and 0.49 states per eV and atom, with root-mean-square velocities of 3.93 and 1.72 × 10⁵ m/s. With one relaxation time, the current's spin polarisation is 4%, in favour of the majority spin.", "The remaining notes are on the crystal's structure and ground state.", "The magnetic order is undecided, since the lowest states are too close to rank with confidence."]}, "run_times": {"this_property": ["r²SCAN single point with band energies, 9 runs (11 atoms, 648 k-points, spin-polarised): from 26 s (bands at 98 k-points) to 44 s (bands at 516 k-points) on 16 vCPUs (AMD EPYC), summing to 5.7 min.", "BoltzTraP2, band interpolation and Boltzmann transport, 4 runs (11 atoms, 11 bands): from 5 s (98 irreducible k-points) to 19 s (1,547 irreducible k-points) on 4 vCPUs (AMD EPYC), summing to 37 s.", "Together these used 93 vCPU-minutes."]}}